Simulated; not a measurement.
{"formula": "Ba2IrGa", "space_group": "R3m", "property": "plasma frequency and Fermi velocity", "method": {"name": "r²SCAN+rVV10", "program": "The DFT code and BoltzTraP2 26.3.1", "known_error": "In our tests on 28 metals, its plasma frequencies missed the measured ones by 13% in the median and were mostly too high, most of all in the magnets Fe and FeSn, at 1.7 and 2.6 times the measured."}, "notes": ["BoltzTraP2 interpolated the bands from 438 irreducible k-points. The sums over the Fermi surface are at 300 K, without spin–orbit coupling. The plasma frequency is Drude's, unscreened. All electrons are taken to have one mean free path λ, which isn't calculated. Correlations that make electrons heavier are left out.", "These are the figures of the magnetic order that is given, and can change much with that order."], "caution": "The crystal's structure or ground state is in some doubt; see the notes after the results.", "structure": {"cell": {"a": 4.382, "c": 26.139}, "sites": [["Ba", "3a", 0, 0, 0], ["Ba", "3a", 0, 0, 0.1659], ["Ir", "3a", 0, 0, 0.4161], ["Ga", "3a", 0, 0, 0.7497]], "relaxed_in": "r²SCAN+rVV10", "starting_structure": "a calculated one from the Open Quantum Materials Database"}, "values": {"plasma_frequency_eV": 2.63, "rms_fermi_velocity_1e5_m_per_s": 3.19, "resistivity_times_mean_free_path_1e-16_ohm_m2": 25.2, "lowest_plasma_frequency_eV": 1.81, "highest_plasma_frequency_eV": 2.95, "resistivity_times_mean_free_path_along_best_axis_1e-16_ohm_m2": 19.9, "resistivity_times_mean_free_path_along_worst_axis_1e-16_ohm_m2": 53.3, "spin_polarisation_of_current_percent": 0}, "ground_state": {"method": "r²SCAN+rVV10", "program": "dft", "energy_above_hull_meV_per_atom": 0, "magnetic_order": "ferromagnetic", "kind_of_order_is_decided_in_this_method": false}, "notes_on_the_results": {"notes": ["The plasma frequency is 2.95 eV in the ab plane and 1.81 along c, with a root mean square of 2.63.", "The resistivity times λ is 19.9 × 10⁻¹⁶ Ω m² in the ab plane and 53.3 along c, with a harmonic mean of 25.2.", "The mean plasma frequency is 1.86 eV for the majority spin and 1.86 eV for the minority spin, which add in squares. In these sums the two spins have 0.51 and 0.43 states per eV and atom, with root-mean-square velocities of 3.06 and 3.34 × 10⁵ m/s. With one relaxation time, the current's spin polarisation is 0%.", "The remaining notes are on the crystal's structure and ground state.", "The magnetic order is undecided, since no order with opposed spins was tried. DFT often gives a metal weak moments that the real one lacks, so this one's may not be real.", "The moments vanish in a run with spin–orbit coupling, so the magnetic order that is given may exist only without it."]}, "run_times": {"this_property": ["r²SCAN+rVV10 single point with band energies, 5 runs (4 atoms, 1,728 k-points, spin-polarised): from 32 s to 54 s (both of those: bands at 320 k-points) on 16 vCPUs (AMD EPYC), summing to 3.6 min.", "BoltzTraP2, band interpolation and Boltzmann transport, 3 runs (4 atoms, 6 bands): from 4 s (66 irreducible k-points) to 5 s (438 irreducible k-points) on 4 vCPUs (Intel Xeon), summing to 14 s.", "Together these used 59 vCPU-minutes."]}}